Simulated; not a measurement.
{"material": "amorphous Si₉₂Mg₈ oxynitride with 17% N", "nominal_atomic_percent": {"Mg": 2.89, "N": 10.86, "O": 53.03, "Si": 33.22}, "how_its_cells_were_made": "The learned potential PET-MAD-S 1.6 cooled 6 melts of about 101 atoms (starting temperature 4100 to 4500 K) at 90 to 98 K/ps, with its pressure corrected to DFT's, to 45% of their starting temperature, and then to 300 K in a few ps. VASP, in r²SCAN+rVV10 without spin, then relaxed each glass's atoms and volume at 0 K. Springs kept the hot anions from pairing. So fast a quench leaves more disorder than a real glass has, and the composition may really crystallise or unmix.", "cell": "Number 1 of 6. One cell's values scatter about the glass's.", "atoms_in_the_cell": {"Mg": 3, "N": 10, "O": 52, "Si": 32}, "structure": {"method": "A learned potential's quench, last relaxed in r²SCAN+rVV10 by our DFT code.", "cubic_cell_side_angstrom": 10.762, "positions_angstrom": {"Mg": [[5.22, 9.27, 4.57], [1.08, 8.59, 9.65], [1.11, 1.15, 10.0]], "N": [[3.93, 5.24, 7.74], [9.4, 0.14, 5.45], [0.01, 2.89, 9.73], [6.07, 7.58, 7.69], [1.34, 0.8, 6.33], [10.05, 8.33, 10.56], [7.89, 9.67, 6.93], [7.48, 1.3, 10.73], [5.47, 1.94, 9.46], [1.87, 3.66, 6.44]], "O": [[6.56, 5.37, 8.51], [10.14, 5.61, 10.02], [4.08, 4.31, 5.26], [1.3, 10.33, 8.8], [2.71, 1.99, 8.44], [0.15, 4.01, 3.07], [2.04, 7.51, 2.19], [5.29, 10.06, 6.57], [6.86, 1.42, 6.52], [5.23, 10.5, 0.45], [6.32, 10.05, 8.99], [7.96, 5.85, 6.37], [0.18, 0.01, 0.83], [4.04, 1.73, 6.37], [9.17, 1.34, 7.9], [10.51, 6.49, 2.63], [0.98, 8.03, 4.55], [4.61, 7.77, 1.57], [6.61, 4.02, 0.32], [10.59, 5.45, 5.67], [9.19, 7.81, 5.27], [2.83, 3.86, 2.92], [9.4, 1.67, 2.04], [4.25, 1.33, 2.25], [2.98, 9.87, 1.67], [6.22, 7.98, 3.69], [9.93, 3.85, 7.44], [3.55, 8.53, 4.55], [8.75, 7.15, 8.47], [1.29, 2.15, 1.63], [3.12, 1.16, 10.67], [2.47, 6.37, 5.83], [10.51, 8.98, 2.5], [6.94, 1.22, 2.59], [10.44, 2.66, 5.26], [10.6, 9.21, 7.03], [1.69, 5.23, 9.19], [2.27, 8.87, 6.79], [3.61, 3.75, 10.15], [4.39, 6.25, 9.86], [7.86, 6.52, 0.0], [6.55, 5.96, 2.07], [2.67, 8.17, 10.48], [8.7, 5.37, 4.02], [8.45, 10.06, 1.38], [5.38, 0.66, 4.46], [5.41, 3.26, 3.41], [4.44, 5.88, 3.3], [1.28, 4.58, 0.8], [8.05, 3.32, 9.06], [8.82, 4.64, 1.56], [0.55, 0.72, 3.63]], "Si": [[4.2, 4.36, 3.66], [0.05, 1.08, 5.14], [3.86, 0.29, 1.1], [0.16, 3.93, 6.17], [6.38, 9.25, 7.59], [6.14, 0.44, 10.08], [1.44, 3.7, 2.13], [3.81, 2.26, 9.62], [0.52, 4.48, 10.11], [3.11, 8.25, 1.23], [8.08, 0.88, 1.5], [9.91, 9.4, 1.05], [9.3, 9.23, 6.06], [2.38, 7.95, 5.4], [9.52, 2.81, 8.6], [5.37, 0.89, 6.09], [9.15, 6.17, 5.34], [7.44, 5.29, 0.96], [0.15, 1.11, 2.11], [1.23, 10.05, 7.22], [2.47, 2.05, 6.81], [3.06, 4.96, 6.31], [6.91, 2.81, 10.07], [9.24, 6.95, 10.03], [7.47, 6.48, 7.75], [9.74, 5.1, 2.8], [5.17, 6.25, 8.41], [0.67, 7.75, 2.99], [5.52, 1.68, 3.16], [8.3, 0.61, 6.73], [3.28, 5.13, 9.33], [5.48, 6.99, 2.71]]}}, "density": {"method": "The volume that VASP's r²SCAN+rVV10 gave after the learned potential's quench.", "known_error": "It was 4% from the measured density (root mean square) in 45 oxide glasses and dense films.", "g_per_cm3": 2.59}, "thermal_conductivity": {"method": "Calculated by the harmonic theory of Allen and Feldman, in r²SCAN+rVV10 without spin, by our plane-wave PAW DFT code. That relaxed the cell's atoms again at its volume, to 0.003 eV/Å, and found its force constants by perturbation theory, at 500 eV and Γ. They were interpolated to 4×4×4 wavevectors, with the long-ranged forces of the Born charges. A mode's diffusivity sums its couplings to the others by the heat flux, and we gave that sum's delta function a Gaussian's standard deviation of 1.6 meV, which is four spacings of the lower half of the modes. The modes have Bose–Einstein statistics, and the structure is frozen at every temperature. Anharmonicity, the long free paths of sound waves, any electrons' heat and a film's interfaces are left out.", "known_error": "It usually reads low, and it failed its check on films. For about 55 bulk oxide glasses at room temperature, it gave a median 0.8 of the measured value, and 0.65 to 1.1 for eight in ten. About a quarter of those were measured as diffusivities, which we multiplied by our own heat capacities. For 19 oxide and nitride films the median was 0.8 too, but that range was 0.5 to 1.6, and it predicted the changes between one laboratory's films no better than assuming none. In–Zn and In–Ga–Zn oxides read 0.45 to 0.75, and no oxide of Hf or Zr could be checked. Other temperatures are nearly unchecked, and the cold values can be much lower still, as Si₃N₄'s was at 100 K.", "at_300_k_w_per_m_k": 1.07, "along_x_y_and_z_at_300_k_w_per_m_k": [1.08, 1.1, 1.02], "by_temperature_w_per_m_k": {"100 K": 0.487, "150 K": 0.704, "200 K": 0.86, "250 K": 0.976, "300 K": 1.07, "400 K": 1.19, "500 K": 1.27, "600 K": 1.32}}, "dielectric_response": {"method": "Perturbation theory in r²SCAN+rVV10 by our DFT code, on a shifted 2×2×2 mesh, with the ions' part from the harmonic modes at Γ. One soft mode can dominate that part in a cell.", "known_error": "These weren't themselves checked against measurements. In 356 oxide cells both constants were a median 2% above those of a method in VASP, whose static constant erred by about 25% against measured oxides. That one was 1.6 to 1.8 times too high for five of nine films with much La or Zr, and only 0.4 to 0.6 of the four highest measured constants, those of Nb₂O₅, SrTa₂O₆, LaLuO₃ and a bismuth borate.", "electronic_dielectric_constant": 2.57, "static_dielectric_constant": 5.18, "mean_born_charges_e": {"Mg": 2.0, "N": -2.03, "O": -1.71, "Si": 3.23}}, "run_times": ["r²SCAN+rVV10 relaxation, perturbation theory with a field and Allen–Feldman sums in our DFT code (97 atoms): 383 s on 16 vCPUs (AMD EPYC)."]}